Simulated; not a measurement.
{"formula": "CoAu3(NH3)6(CN)6·2H2O", "space_group": "P-1", "property": "band gap", "method": {"name": "HSE06, without phonons or spin–orbit coupling, but for the values that name the coupling", "program": "dft", "known_error": ""}, "notes": ["If this gap lies between the filled and the empty d levels of Co, HSE06 may overstate it, since in pyrite it sets such levels over 1 eV farther apart than GW does (Zhang and Jiang, 2021, Front. Chem. 9, 747972).", "The change that spin–orbit coupling makes to the gap is from HSE06 made self-consistent with it.", "Coordinates of k are in the reciprocal axes of the conventional cell.", "The remaining notes are on the crystal's structure and ground state.", "r²SCAN puts the magnetic metals Cr, Fe and Co too low in energy beside many of their compounds, so this crystal's energy above the hull may be too high."], "caution": "The crystal's structure or ground state is in some doubt; see the notes after the results.", "values": {"band_gap_eV": 3.65, "gap_type": "direct", "valence_top_at": "zone-boundary point k = (0.5, 0, −0.5)", "conduction_bottom_at": "zone-boundary point k = (0.5, 0, −0.5)", "least_direct_gap_eV": 3.65, "band_gap_with_spin_orbit_eV": 3.44, "least_direct_gap_with_spin_orbit_eV": 3.44}, "structure": {"cell": {"a": 6.979, "b": 7.615, "c": 8.922, "alpha": 94.28, "beta": 89.12, "gamma": 104.19}, "sites": [["Co", "1a", 0, 0, 0], ["Au", "1g", 0, 0.5, 0.5], ["Au", "2i", 0.4342, 0.696, 0.4749], ["C", "2i", 0.0651, 0.2811, 0.5692], ["C", "2i", 0.3936, 0.5856, 0.2665], ["C", "2i", 0.4682, 0.8147, 0.6804], ["O", "2i", 0.1507, 0.515, 0.8767], ["N", "2i", 0.0236, 0.1568, 0.1874], ["N", "2i", 0.1044, 0.1561, 0.6163], ["N", "2i", 0.1407, 0.8429, 0.0924], ["N", "2i", 0.2515, 0.1442, 0.9281], ["N", "2i", 0.3594, 0.5203, 0.1448], ["N", "2i", 0.4806, 0.8796, 0.8034], ["H", "2i", 0.0402, 0.9168, 0.7254], ["H", "2i", 0.0501, 0.7191, 0.113], ["H", "2i", 0.0396, 0.7363, 0.8205], ["H", "2i", 0.1674, 0.2123, 0.2169], ["H", "2i", 0.2509, 0.8182, 0.0241], ["H", "2i", 0.2312, 0.1876, 0.8252], ["H", "2i", 0.2308, 0.5204, -0.0328], ["H", "2i", 0.2066, 0.8993, 0.1913], ["H", "2i", 0.3148, 0.2556, -0.0029], ["H", "2i", 0.2441, 0.5211, 0.7952], ["H", "2i", 0.3535, 0.0687, 0.9116]], "relaxed_in": "r²SCAN+rVV10", "starting_structure": "a calculated one from the Materials Cloud three-dimensional crystals database, as copied in the data set Massive Atomic Diversity"}, "ground_state": {"method": "r²SCAN+rVV10", "program": "dft", "energy_above_hull_meV_per_atom": 107, "band_gap_eV": 2.69, "band_gap_with_spin_orbit_eV": 2.59, "magnetic_order": "none"}, "notes_on_the_results": {"notes": ["The valence bands are as high at the zone-boundary point k = (0.5, 0, 0), to within 0.01 eV.", "The remaining notes are on the crystal's structure and ground state.", "The crystal's relaxation moved far from the starting structure."]}, "run_times": {"this_property": ["HSE06 single point with band energies (46 atoms, 24 k-points, bands at 5 k-points): 38 s on 32 vCPUs (Intel Xeon).", "HSE06 single point with band energies (46 atoms, 8 k-points, bands at 1 k-point): 28 s on 16 vCPUs (Intel Xeon).", "HSE06+SOC single point with band energies (46 atoms, 8 k-points, bands at 1 k-point): 3.0 min on 32 vCPUs (Intel Xeon).", "Together these used 2.0 vCPU-hours."]}}